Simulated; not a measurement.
{"formula": "NH4I", "space_group": "P4/nmm", "property": "band gap", "method": {"name": "HSE06, without phonons or spin–orbit coupling, but for the values that name the coupling", "program": "dft", "known_error": "In our tests on crystals of molecules or rare-gas atoms, HSE06's gap was 2 to 4.6 eV narrower than our G₀W₀'s and 3.8 narrower than one measured band gap, though 0.3 above one edge of absorption."}, "notes": ["The change that spin–orbit coupling makes to the gap is from HSE06 made self-consistent with it."], "structure": {"origin_choice": 2, "cell": {"a": 6.068, "c": 4.316}, "sites": [["N", "2a", 0.75, 0.25, 0], ["H", "8i", 0.25, 0.6109, 0.1379], ["I", "2c", 0.25, 0.25, 0.4751]], "relaxed_in": "r²SCAN+rVV10", "starting_structure": "a calculated one from the Materials Project"}, "values": {"band_gap_eV": 4.7, "gap_type": "direct", "valence_top_at": "Γ", "conduction_bottom_at": "Γ", "least_direct_gap_eV": 4.7, "band_gap_with_spin_orbit_eV": 4.56, "least_direct_gap_with_spin_orbit_eV": 4.56}, "ground_state": {"method": "r²SCAN+rVV10", "program": "dft", "energy_above_hull_meV_per_atom": 0, "band_gap_eV": 4.16, "band_gap_with_spin_orbit_eV": 4.03, "magnetic_order": "none"}, "run_times": {"this_property": ["HSE06 single point with band energies (12 atoms, 45 k-points, bands at 6 k-points): 9 s on 16 vCPUs (AMD EPYC).", "HSE06 single point (12 atoms, 36 k-points): 5 s on 16 vCPUs (AMD EPYC).", "HSE06+SOC single point (12 atoms, 36 k-points): 24 s on 16 vCPUs (AMD EPYC).", "Together these used 10 vCPU-minutes."]}}